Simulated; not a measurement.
{"formula": "YAl3N4", "space_group": "Cm", "property": "a dopant's or impurity's charge states, levels and formation energy", "of": {"defect": "interstitial Ag"}, "series": ["Guests between the atoms in YAl3N4 (Cm)", "Ag between the atoms in different crystals"], "results": {"r²SCAN": {"method": {"name": "r²SCAN supercell at one k-point, searched from several starting structures in PBEsol, corrected for its size, and set against HSE06's band edges", "program": "VASP 6.6.1 for the supercells and the alignment of the band edges, and our DFT code for the host's permittivities, gap in HSE06 and competing phases, with our own scripts for the search, the relaxations and the size correction", "known_error": "As it's run here, against 10 measured levels of interstitials (all in Si or Ge), this method was 0.08 eV off on average, or 7% of the gap (18% at worst), where guessing mid-gap is 27% off. Any that it didn't find in the gap (2) count as at its edge. That passed our mark. As it's run here, against 33 measured levels of 4d and 5d metals on a site (21 in Si or Ge), this method was 0.18 eV off on average, or 14% of the gap (35% at worst), and mostly too high, where guessing mid-gap is 26% off. Any that it didn't find in the gap (5) count as at its edge. That passed our mark. The tests of the method as it's run here weren't blind: the calculation, and our rules for which values count, were refined after results on those cases had been seen, though nothing was fitted to them. Formation energies were checked only for 8 interstitial 3d metals in Si, and were 0.43 eV (16%) from measured ones on average, and mostly too low.", "formation_energies": "They are VASP's, and aren't shifted to our DFT code's, since no repeat in that code gave one. Only one of the host's elements is set by our DFT code's formation energy of the host. VASP's PAW files here are lighter, and on 247 binary compounds such files' formation energies differed from our DFT code's by 2% on average, but by up to 0.6 eV an ion in oxides."}, "values": {"stable_charges": null, "transition_levels": null, "formation_energy_with_fermi_level_at_valence_band_top_eV": null, "formation_energy_with_fermi_level_in_mid_gap_eV": null}}, "HSE06": {"method": {"name": "HSE06 supercell at one k-point, with the atoms relaxed from where r²SCAN left them after a search in PBEsol, and corrected for its size", "program": "Our DFT code, after the semilocal runs in VASP 6.6.1, with our own scripts for the search, the relaxations and the size correction", "known_error": "As it's run here, against 9 measured levels of interstitials (all in Si or Ge), this method was 0.13 eV off on average, or 12% of the gap (28% at worst), where guessing mid-gap is 26% off. Any that it didn't find in the gap (2) count as at its edge. That missed our pass mark, since it lacked over a fifth of the levels. It gave no value for 1 more. As it's run here, against 33 measured levels of 4d and 5d metals on a site (21 in Si or Ge), this method was 0.12 eV off on average, or 10% of the gap (32% at worst), and mostly too high, where guessing mid-gap is 26% off. Any that it didn't find in the gap (6) count as at its edge. That passed our mark. The tests of the method as it's run here weren't blind: the calculation, and our rules for which values count, were refined after results on those cases had been seen, though nothing was fitted to them."}, "values": {"stable_charges": null, "transition_levels": null}}, "DD-RSH-CAM": {"method": {"name": "DD-RSH-CAM supercell at one k-point, with the atoms relaxed from where r²SCAN left them after a search in PBEsol, and corrected for its size", "program": "Our DFT code, after the semilocal runs in VASP 6.6.1, with our own scripts for the search, the relaxations and the size correction", "known_error": "As it's run here, against 9 measured levels of interstitials (all in Si or Ge), this method was 0.23 eV off on average, or 20% of the gap (54% at worst), and mostly too high, where guessing mid-gap is 26% off. Any that it didn't find in the gap (2) count as at its edge. That missed our pass mark, since it lacked over a fifth of the levels. It gave no value for 1 more. As it's run here, against 31 measured levels of 4d and 5d metals on a site (21 in Si or Ge), this method was 0.17 eV off on average, or 13% of the gap (32% at worst), and mostly too high, where guessing mid-gap is 25% off. Any that it didn't find in the gap (6) count as at its edge. That passed our mark. It gave no value for 2 more. The tests of the method as it's run here weren't blind: the calculation, and our rules for which values count, were refined after results on those cases had been seen, though nothing was fitted to them."}, "values": {"stable_charges": null, "transition_levels": null}}}, "agreement": "No functional gave this defect settled charges or levels, so there are none to compare.", "explaining_quantities": {"about": "These are for the first supercell, and the charges that came out stable, except those whose energy is only an estimate. Each functional relaxes from the last one's structure, and stops once it's predicted to gain under 8 meV more (16 in r²SCAN, after its first step), so distances may be a few hundredths of an Å off its own minimum, or still the last one's. One k-point can split bonds that should be equal, by as much as 6% for a soft centre in a narrow gap, and so a splitting of that size doesn't show a real distortion. A guest's move off its site may be false too. Orbitals are Kohn–Sham ones at the supercell's one k-point, which misses the band edges, and count from that functional's own valence-band top with no correction for the cell's charge, so they aren't transition levels. The nearest atoms needn't all be bonded.", "host_band_edges_on_r²SCAN's_structure_with_the_mean_potentials_aligned": {"r²SCAN": {"valence_band_top_eV": 0.0, "conduction_band_bottom_eV": 2.99}, "HSE06": {"valence_band_top_eV": -0.67, "conduction_band_bottom_eV": 3.04}}, "r²SCAN": {"moments_and_shares": "within VASP's atomic spheres", "by_charge": {"+1": {"is_settled": false, "nearest_atoms_Å": {"N": [2.07, 2.18, 2.64], "Al": [2.5]}, "largest_move_of_a_host_atom_Å": 1.6, "the_cell's_moment_μB": 0, "highest_filled_orbital": {"eV": -0.04, "percent_on_the_guest": 6}, "lowest_empty_orbital": {"eV": 3.48, "percent_on_the_guest": 8}}, "-1": {"is_settled": false, "nearest_atoms_Å": {"Al": [2.34, 2.52, 2.52], "N": [2.36, 2.36, 2.64]}, "largest_move_of_a_host_atom_Å": 1.0, "the_cell's_moment_μB": 0, "highest_filled_orbital": {"eV": 1.35, "percent_on_the_guest": 24}, "lowest_empty_orbital": {"eV": 3.05, "percent_on_the_guest": 18}}, "-2": {"is_settled": false, "nearest_atoms_Å": {"N": [2.35], "Al": [2.54, 2.58, 2.61, 2.88]}, "largest_move_of_a_host_atom_Å": 2.34, "the_cell's_moment_μB": 1, "moment_on_the_guest_μB": 0.1, "highest_filled_orbital": {"eV": 1.65, "percent_on_the_guest": 22}, "lowest_empty_orbital": {"eV": 2.52, "percent_on_the_guest": 22}}, "-3": {"is_settled": false, "nearest_atoms_Å": {"N": [2.41], "Al": [2.54, 2.56, 2.58, 2.9]}, "largest_move_of_a_host_atom_Å": 2.43, "the_cell's_moment_μB": 0, "highest_filled_orbital": {"eV": 1.94, "percent_on_the_guest": 22}, "lowest_empty_orbital": {"eV": 2.69, "percent_on_the_guest": 24}}}}}, "structure": {"host": {"relaxed_in": "r²SCAN", "relaxed_by": "our DFT code", "cell": {"a": 11.845, "b": 3.271, "c": 5.736, "beta": 118.34}, "sites": [["Y", "2a", 0, 0, 0], ["Al", "2a", 0.2359, 0, 0.8852], ["Al", "2a", 0.4979, 0, 0.4855], ["Al", "2a", 0.7508, 0, 0.414], ["N", "2a", 0.053, 0, 0.6809], ["N", "2a", 0.3036, 0, 0.2896], ["N", "2a", 0.5731, 0, 0.2669], ["N", "2a", 0.7878, 0, 0.784]], "starting_structure": "an ordered model of a disordered alloy, made by putting other elements into a structure from the Materials Project or the Crystallography Open Database and relaxing it with the learned potential PET-OMat"}, "defect_in_r²SCAN": {"supercell_vectors_Å": [[0.0, -9.812, 0.0], [9.133, 0.0, 5.029], [-8.634, -4.906, 5.067]], "the_16_nearest_atoms_from_the_guest_by_charge_Å": {"+1, not settled": [["N", -0.53, 0.37, 1.97], ["N", 0.81, -1.31, -1.55], ["Al", -0.15, 0.41, -2.46], ["N", 0.75, 1.99, -1.57], ["Al", 1.36, 0.36, 2.39], ["Al", -1.48, -1.3, 1.99], ["N", -1.97, 0.37, -2.17], ["Y", 2.67, -1.27, -0.26], ["N", 2.75, 0.34, 1.14], ["Al", -0.16, -2.9, -0.96], ["Y", -3.14, 0.35, -0.28], ["Al", -1.46, 2.01, 1.97], ["N", -0.47, -2.9, 1.2], ["Y", 2.57, 1.94, -0.27], ["N", -3.11, -1.27, 1.1], ["Al", -0.17, 3.58, -0.97]], "-1, not settled": [["Al", -1.46, 0.0, 1.83], ["N", -0.23, -1.6, 1.72], ["N", -0.23, 1.59, 1.73], ["Al", 0.16, -1.52, -2.0], ["Al", 0.16, 1.52, -2.0], ["N", 1.25, 0.0, -2.33], ["Al", 1.69, 1.6, 1.92], ["Y", 2.91, -0.01, -0.81], ["Al", 1.69, -1.61, 1.92], ["N", -2.94, 0.0, 0.72], ["Y", -2.72, -1.57, -0.76], ["Y", -2.72, 1.56, -0.76], ["N", 3.03, 1.59, 0.63], ["N", 3.02, -1.6, 0.63], ["N", 1.98, 0.0, 2.86], ["N", -1.55, -1.61, -2.7]], "-2, not settled": [["N", -0.86, -1.88, -1.11], ["Al", -1.51, 1.96, 0.59], ["Al", -1.57, -1.94, 0.67], ["Al", 0.03, 0.11, -2.61], ["Al", 2.5, 0.11, 1.43], ["Y", -2.79, -0.03, -1.46], ["N", 1.93, -1.5, 2.06], ["Y", 2.42, 1.73, -1.33], ["N", 3.29, 0.13, -0.18], ["Y", 2.61, -1.43, -1.5], ["N", 2.05, 1.76, 2.08], ["N", 0.72, 1.91, -2.84], ["Y", 0.0, -1.51, 3.16], ["N", 0.99, -1.42, -3.06], ["N", -0.26, -3.33, 1.14], ["Y", 0.13, 1.72, 3.16]], "-3, not settled": [["N", -0.89, -1.98, -1.06], ["Al", -1.53, 1.92, 0.64], ["Al", 0.08, 0.15, -2.55], ["Al", -1.57, -1.91, 0.71], ["Al", 2.53, 0.11, 1.42], ["Y", -2.72, -0.03, -1.41], ["N", 1.94, -1.49, 2.08], ["Y", 2.38, 1.74, -1.28], ["Y", 2.53, -1.42, -1.44], ["N", 3.35, 0.15, -0.17], ["N", 2.06, 1.74, 2.1], ["Y", -0.02, -1.49, 3.15], ["N", 0.96, -1.43, -3.06], ["N", -0.27, -3.33, 1.23], ["N", 0.74, 1.97, -2.87], ["Y", 0.12, 1.71, 3.16]]}}}, "notes": {"on all the methods": ["Charges from +3 to −3 were calculated, in a supercell of 72 atoms whose images lie 9.8 Å apart. There, at one mean-value k-point, away from Γ, VASP relaxed 91 defect structures with PBEsol, and then, with r²SCAN, the best at each charge that the defect held. A relaxation stops, often at its first step in the second functional, once it is predicted to gain under 4 meV more in the first or 8 meV in the second (16 after its first step), and that gain is counted. One that runs out of steps may have up to 50 meV left. The size correction (after Kumagai and Oba) uses a static permittivity of 9.7 to 11.6 by axis.", "Only its likeliest places were calculated, so a lower one may have been missed.", "A guest that takes a host atom's site, and leaves that atom between the others, can count as this defect too, but the search often misses such forms. The values aren't compared with those of the two as separate defects, which may cost less.", "Every value leaves out spin–orbit coupling, which in r²SCAN hardly changes the host's gap.", "The host was relaxed with its symmetry kept. On a coarser k-mesh that both codes took, VASP's gap with the supercell's PAW files differs from our DFT code's in HSE06 by −0.021 eV (−0.6%), and in DD-RSH-CAM by −0.032 eV (−0.8%).", "DD-RSH-CAM's share of exact exchange comes from the electronic permittivity in r²SCAN, and wasn't made self-consistent. Fitted to the screening in the random-phase approximation on r²SCAN's bands, its inverse range is 1.39 Å⁻¹.", "The search can miss a lower structure. In the quickest 59 settled defects of a random sample, twelve further random starting structures at each charge that they held lowered the least energy at some Fermi level by over 0.1 eV in 8, in r²SCAN's first supercell, and by up to 1.3 eV (26% of that gap). This record's search had no such random structures.", "To scale any error here, 0.1 eV is 2.7% of this crystal's gap in HSE06. The tests and other runs of ours that the methods' notes cite mostly used earlier builds of the programs."], "on r²SCAN": ["The band edges are HSE06's, by our DFT code, 3.7 eV apart, with the top placed by VASP. Aligned by the mean electrostatic potential, HSE06's valence-band top lies 0.67 eV below r²SCAN's, and its conduction-band bottom 0.05 eV above r²SCAN's, whose gap is 2.99 eV with the supercell's settings. Unless it is said below, a deep level stays put while those edges move, so its depth changes by that edge's shift.", "The defect's levels aren't settled, since at a charge of −1 and −2 a rearrangement reached the far half of the cell. Started from the same rearrangement, the perfect supercell gains nothing that matters in PBEsol, so the rearrangement is the defect's own, and reaches too far for this cell.", "The study goes on without counting those runs of the defect, so none of the numbers below is settled. As the Fermi level rises through the gap, the defect's charge goes from +1 to −1, then −2, then −3. (+1/−1) lies 2.75 eV above the valence-band top and 0.96 eV below the conduction-band bottom. It takes more than one electron at once (negative U), and there the charge 0 lies 0.16 eV higher. (−1/−2) lies 3.39 eV above the valence-band top and 0.32 eV below the conduction-band bottom. (−2/−3) lies 3.66 eV above the valence-band top and 0.05 eV below the conduction-band bottom.", "At a charge of +1, it has 2 N at 2.07 to 2.18 Å and 1 Al at 2.50 Å, and one Al atom has moved 1.6 Å away from it. At a charge of −1, it has 5 Al at 2.34 to 3.02 Å, 3 N at 2.36 to 2.64 Å and 3 Y at 3.02 to 3.23 Å, and 2 N atoms have moved 1.0 Å off their sites. At a charge of −2, with one unpaired electron and 55% of the atoms' spin on one Ag, two Y, one N and one Al, it has 1 N at 2.35 Å and 3 Al at 2.54 to 2.61 Å, and one N atom has moved 2.3 Å away from it. At a charge of −3, it has 1 N at 2.41 Å and 4 Al at 2.54 to 2.90 Å, and one N atom has moved 2.4 Å away from it.", "Formation energy, not settled: 2.90 eV with the Fermi level in mid-gap (1.05 eV at the valence-band top and 2.47 eV at the conduction-band bottom), under the conditions of growth that favour the defect most, with a chemical potential, counted from the element at 0 K, of 0.00 eV for Ag, in equilibrium with elemental Ag.", "At a charge of −1 the defect can capture a hole from the valence-band top, which frees 2.59 eV. Its luminescence isn't settled, since its levels aren't, so these numbers are only for information. The atoms then move, by 2.8 amu^½ Å in mass-weighted distance, and give 0.70 eV to phonons, so the emission peaks at 1.88 eV. Of that relaxation, 0.20 eV is the correction for the cell's size, mostly for the ions' polarisation beyond it. The motion and its forces are only those within the cell. By the forces that set off that motion, the phonons' mean energy is 60 meV, and so the Huang–Rhys factor is 12. That makes the band 0.48 eV wide at half its height in the cold, and 0.53 eV at 300 K. The two states' parabolas cross 1.3 eV up, which is the classical barrier to capture without light. Any error in HSE06's gap passes into these energies. This capture is at the level (0/−1), 2.59 eV above the valence-band top and 1.12 eV below the conduction-band bottom. That isn't among the levels above, since the state at a charge of 0 misses being stable by 0.16 eV where it comes nearest. In that state, with one unpaired electron and 55% of the atoms' spin on one Ag and three N, it has 3 N at 2.32 to 2.37 Å and 3 Al at 2.40 to 2.56 Å, and 2 N atoms have moved 0.8 Å off their sites.", "At a charge of −1, −2 and −3 at least one starting structure didn't settle, or moved atoms too far out for this cell, and is left out. Where Ag has a partly filled d or f shell, its levels are less sure, since r²SCAN misplaces such a shell. That near the conduction-band bottom, and at so high a charge, (−2/−3) may not lie in the gap at all, given the error of the correction for the cell's size. The search stops at a charge of −3, though the defect may have room for more electrons. So a level may be missing, and the formation energy too high where the Fermi level is high. Runs beyond it were made, but some didn't settle or moved atoms too far out for this cell.", "These further numbers aren't settled. States at a charge of −1 and −2 aren't counted, since a rearrangement reached the far half of the cell. If they are counted, then by r²SCAN's own states, at +3, +2, +1, 0, −1, −2 and −3, (+1/−1) lies 1.19 eV below the conduction-band bottom, and (−1/−2) lies 0.15 eV below the conduction-band bottom.", "The chemical potentials rest on energies at 0 K in r²SCAN, by our DFT code, of the elements, the host and any competing phases, each relaxed within its symmetry and searched for lower magnetic states in small cells. Those phases were picked from lists of known and predicted crystals by earlier calculations and learned potentials' estimates, so one may have been missed. Unmeasured cells that seem to be only the host with a little of the guest weren't counted.", "At a charge of −2 and −3 it has in effect taken one N's site in the first supercell, so the atom without a site is the host's.", "Only the nearest neighbours are listed, so longer bonds may be left out."], "on HSE06": ["The defect's levels aren't settled, since at a charge of −1 and −2 a rearrangement reached the far half of the cell. Started from the same rearrangement, the perfect supercell gains nothing that matters in PBEsol, so the rearrangement is the defect's own, and reaches too far for this cell. The study goes on without counting those runs of the defect, so none of the numbers below is settled.", "Our DFT code then relaxed the perfect cell and ten of the defect's structures in HSE06, on the same lattice. The perfect cell's atoms moved by up to 0.01 Å, which gained 0.02 eV, and the defect's structures were given the same moves beforehand. The valence-band top and the gap of 3.73 eV are HSE06's by our DFT code for the crystal's own cell, whose atoms were relaxed likewise, but on a k-mesh and with its symmetry kept. That widened the gap by 0.02 eV.", "At each structure's end our DFT code searched for a lower electronic state, with the net spin free. The atoms were held in that search, so it can miss a state that is lower only once they have moved. For the states that count it found none more than 0.03 eV lower.", "Its levels in HSE06 aren't settled, since not every run finished soundly.", "Counting from the valence-band top, the study from r²SCAN's energies, in HSE06's gap of 3.71 eV on r²SCAN's structure, has (+1/−1) at 2.75 eV; (−1/−2) at 3.39 eV; (−2/−3) at 3.66 eV.", "These further numbers aren't settled. States at a charge of −1 and −2 aren't counted, since a rearrangement reached the far half of the cell before the hybrid's own relaxation. A state at a charge of −1 isn't counted, since in the hybrid even the atoms far from the defect moved a long way. If they are counted, then by HSE06's own states, at +3, +2, +1, 0, −1, −2 and −3, (+1/−1) lies 1.30 eV below the conduction-band bottom, the metastable (+1/0) lies 0.72 eV below the conduction-band bottom, (−1/−2) lies 0.09 eV below the conduction-band bottom and the uncounted state at a charge of −1 misses being stable by 0.16 eV."], "on DD-RSH-CAM": ["The defect's levels aren't settled, since at a charge of −1 and −2 a rearrangement reached the far half of the cell. Started from the same rearrangement, the perfect supercell gains nothing that matters in PBEsol, so the rearrangement is the defect's own, and reaches too far for this cell. The study goes on without counting those runs of the defect, so none of the numbers below is settled.", "Our DFT code then relaxed the perfect cell and ten of the defect's structures in DD-RSH-CAM, on the same lattice. The perfect cell's atoms moved by up to 0.01 Å, which gained 0.03 eV, and the defect's structures were given the same moves beforehand. The valence-band top and the gap of 4.26 eV are DD-RSH-CAM's by our DFT code for the crystal's own cell, whose atoms were relaxed likewise, but on a k-mesh and with its symmetry kept. That widened the gap by 0.04 eV. DD-RSH-CAM's share of exact exchange falls from 100% at short range to 20% at long range, which is the inverse of the crystal's electronic permittivity, and is half way between at 0.3 Å.", "At each structure's end our DFT code searched for a lower electronic state, with the net spin free. The atoms were held in that search, so it can miss a state that is lower only once they have moved. For the states that count it found none more than 0.03 eV lower.", "Its levels in DD-RSH-CAM aren't settled, since not every run finished soundly.", "Counting from the valence-band top, the study from r²SCAN's energies, in HSE06's gap of 3.7 eV, has (+1/−1) at 2.75 eV; (−1/−2) at 3.39 eV; (−2/−3) at 3.66 eV. That puts (+1/−1) 0.96 eV, (−1/−2) 0.32 eV and (−2/−3) 0.05 eV below HSE06's conduction-band bottom.", "These further numbers aren't settled. States at a charge of −1 and −2 aren't counted, since a rearrangement reached the far half of the cell before the hybrid's own relaxation. A state at a charge of −1 isn't counted, since in the hybrid even the atoms far from the defect moved a long way. If they are counted, then by DD-RSH-CAM's own states, at +3, +2, +1, 0, −1, −2 and −3, (+3/+2) lies 0.32 eV above the valence-band top, (+2/+1) lies 0.41 eV above the valence-band top, (+1/−1) lies 1.50 eV below the conduction-band bottom, the metastable (+1/0) lies 0.89 eV below the conduction-band bottom, (−1/−2) lies 0.16 eV below the conduction-band bottom and the uncounted state at a charge of −1 misses being stable by 0.20 eV."]}, "run_times": ["HSE06 single point, with a search for lower states, in our DFT code (72 atoms): 175 s on 8 vCPUs (AMD EPYC).", "HSE06 relaxation, with a search for lower states, in our DFT code, 11 runs (72 to 73 atoms): 117 to 2,437 s each on 8 vCPUs (AMD EPYC, Intel Xeon).", "HSE06 band edges of the host in our DFT code (8 atoms): 15 s on 16 vCPUs (AMD EPYC).", "HSE06 relaxation of the host's own cell in our DFT code (8 atoms): 34 s on 8 vCPUs (AMD EPYC).", "HSE06 band edges of the host in our DFT code (8 atoms): 35 s on 8 vCPUs (Intel Xeon).", "DD-RSH-CAM single point, with a search for lower states, in our DFT code (72 atoms): 261 s on 8 vCPUs (AMD EPYC).", "DD-RSH-CAM relaxation, with a search for lower states, in our DFT code, 11 runs (72 to 73 atoms): 179 to 3,516 s each on 8 vCPUs (AMD EPYC, Intel Xeon).", "DD-RSH-CAM band edges of the host in our DFT code (8 atoms): 25 s on 16 vCPUs (AMD EPYC).", "DD-RSH-CAM relaxation of the host's own cell in our DFT code (8 atoms): 42 s on 8 vCPUs (AMD EPYC).", "DD-RSH-CAM band edges of the host in our DFT code (8 atoms): 39 s on 8 vCPUs (AMD EPYC)."]}